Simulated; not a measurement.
{"formula": "Ba", "space_group": "Im-3m", "property": "relaxed structure and ground state", "method": {"name": "PBE0", "program": "dft", "in_general": "The crystal is relaxed with density functional theory in a plane-wave PAW code, using PBE0, a hybrid functional with a quarter of exact exchange, with spin. DFT starts from a learned potential's guess (PET-MAD or PET-OMat) where that lies near the starting structure, and from the starting structure too where the guess goes far. A few collinear magnetic orders are tried wherever a moment survives, and the relaxation keeps the starting symmetry unless such an order lowers it. All this is at 0 K, for perfectly ordered crystals, without zero-point energy, spin–orbit coupling, a Hubbard U or long-range dispersion forces. Here r²SCAN relaxes each crystal first and searches its magnetic orders. PBE0 then relaxes it again on a coarser k-mesh, and its energy is corrected to the usual mesh by the change that r²SCAN shows between the two. In HSE06, where we tested it, that leaves an error of about 2 meV per atom in an insulator, and up to 20 in a metal. Where both functionals give a crystal no moments and a gap of over 0.15 eV, and r²SCAN shows that the coarser mesh displaces its structure, that is corrected in the same way."}, "notes": ["PBE0 began from r²SCAN's result, and ran on a coarser k-mesh. Its energy is corrected to the usual mesh by the change that r²SCAN shows between the two, which in a metal leaves it uncertain by 5 to 20 meV per atom."], "values": {"volume_Å3_per_atom": 67.16, "density_g_per_cm3": 3.4, "formation_energy_eV_per_atom": 0.0, "band_gap_eV": 0.0, "magnetic_order": "none"}, "structure": {"cell": {"a": 5.121}, "sites": [["Ba", "2a", 0, 0, 0]], "relaxed_in": "PBE0", "starting_structure": "a measured one from the Crystallography Open Database", "before_relaxation": {"space_group": "Im-3m", "cell": {"a": 5.025}, "sites": [["Ba", "2a", 0, 0, 0]]}}, "measured": ["Measured at 300 K: a = 5.025 Å (Wyckoff, Crystal Structures, volume 1, 1963; COD 9008529). The relaxed volume is 5.8% larger."], "notes_on_the_results": {"notes": ["Relaxed Ba: space group Im-3m, 1 atom in the primitive cell, 67.16 Å³ per atom, 3.40 g/cm³", "Neighbours: Ba has 14 Ba (8 at 4.44 and 6 at 5.12 Å).", "Formation energy: 0.000 eV per atom, from bcc Ba (space group Im-3m).", "Magnetism: no moments.", "r²SCAN had relaxed the crystal to 65.05 Å³ per atom.", "Band gap (PBE0): none, so it is a metal."]}, "run_times": {"this_calculation": ["r²SCAN single point, 3 runs (1 atom): from 1 s (9×9×9 k-mesh) to 3 s (6×6×6 k-mesh, spin-polarised) on 4 vCPUs, summing to 6 s.", "r²SCAN relaxation, 2 runs (1 atom): 9 s (15×15×15 k-mesh, 4 steps) and 10 s (12×12×12 k-mesh, 6 steps) on 4 vCPUs (Intel Xeon).", "PBE0 relaxation (1 atom, 9×9×9 k-mesh, 4 steps): 58 s on 16 vCPUs (Intel Xeon).", "Together these used 17 vCPU-minutes."]}}